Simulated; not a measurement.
{"property": "capture of carriers at a defect's level", "host": "monoclinic HfO₂", "formula": "HfO2", "space_group": "P2_1/c", "defect": "La on a site of Hf next to Si on a site of Hf", "symbol": "La_Hf–Si_Hf", "level": "(+2/+1)", "method": "Every value is calculated by DFT, and not measured, in our plane-wave PAW DFT code. Each is under its method's name: the screened hybrid HSE06; DD-r²SCAN, which is r²SCAN with a share of 1/ε∞ = 0.22 of unscreened exact exchange; the middle-range hybrid HISS; or plain r²SCAN, whose gap is too narrow. The cell has 144 sites, on r²SCAN's lattice, with one mean-value k-point and smooth cutoffs centred on 510 eV (HSE06 and HISS) and 540 eV (DD-r²SCAN and r²SCAN). Each charge's start came from a search of many sites, shapes and spins in r²SCAN and HSE06, on an earlier build. HSE06 relaxed those starts. To find two states that a downhill path joins, one charge's structure is then given the other charge and relaxed. Each method relaxed both states at those spins, and followed each along the line through the minima, with closed shells kept unpolarised. Lower electronic states were searched for at both minima's structures, and not at the other points. The points take a looser SCF tolerance than the default, which moved a test's energy by under 0.2 meV. Where the carrier leaves its orbital on the defect, the difference of the two curves is extended as a straight line. Levels have Kumagai and Oba's correction (Phys. Rev. B 89, 195205), and count from that method's own band edges. The ions beyond the cell are added, as a second vibration that a point charge displaces, to the relaxation energies, Huang–Rhys factors, light, barriers and cross-sections. Cross-sections follow Alkauskas, Yan and Van de Walle (Phys. Rev. B 90, 075202), on each method's anharmonic curves. All take HSE06's electron–phonon coupling with the bands within 26 meV of the edge, uncorrected for the cell's charge, and a point charge's Sommerfeld factor at HSE06's harmonic mean mass. That analysis is by our own code. There is no spin–orbit coupling, dispersion term, vibrational entropy or narrowing of the gap by vibrations.", "lab_check": {"result": "This kind missed most of the marks that were set before it was compared with measurements. Only its levels passed. The figures are HSE06's, mostly for Si, Ge and GaN, and no gate oxide or silicon nitride was checked.", "levels": "Passed in HSE06 and DD-r²SCAN, and missed in the other two. 55 of 57 were found, and missed by 0.13 eV on average (10% of the gap), and by up to 0.67. DD-r²SCAN's missed by 0.13, HISS's by 0.18 and r²SCAN's by 0.28. Differences within a host missed by 0.14 eV, which is 90% of their mean size, though those over 0.2 eV had the right sign in 93% of pairs. The only three in oxides (Ga₂O₃ and ZnO) were all about 0.4 eV too shallow (34 to 71% of their depth). HSE06's gaps of GaN and AlN are 8% too narrow, and the other hybrids' 5 to 16% too wide. Oxides' gaps may be further off.", "relaxation_energies": "Missed. 20 were too large by 0.17 eV on average (53% of the measured mean), as an offset and not a factor, and the other hybrids' were larger still. In GaN about 0.07 eV of that comes from how the measured ones are defined. Changes within a host were good to 28%, and those over 0.1 eV had the right sign in 96% of pairs. Ten phonon energies were 37% too low, largely as they leave out the ions beyond the cell.", "light": "Missed. All 16 energies were too low, by 0.45 eV on average (17%; DD-r²SCAN's missed by 12% and HISS's by 11%) and by up to 1.3 in ZnO, though changes over 0.2 eV within a host all had the right sign. Ten widths in GaN were within 11% on average, but their order was unreliable.", "cross_sections": "Missed badly. 30 of 44 got a value. The 16 that release under three times their relaxation energy were off by a median factor of 10, and by up to 10⁵. The other 14 were off by a median factor of about 6,000, and by up to 10¹⁰ or more, nearly all too low, as were all 7 at attractive centres.", "barriers": "Missed. The cross-sections' own had a value for only 11, which missed by 0.02 eV on average, or as much as their size. Of the 16 classical barriers on the curves, 8 were under 0.1 eV, and the rest were 0.12 to 2.3 eV. So a high barrier or a small cross-section here doesn't show that the real capture is slow."}, "known_error": "A random sample, of 69 levels of 25 defects, was repeated in HSE06 in a cell about twice as large, at one k-point. In gaps over 2 eV the levels moved by 0.3% of the gap on average, the relaxation energies by 1.5% of their mean and the barriers by 5% of theirs. In narrower gaps those were 1.3%, 7% and 27%, the last mostly in a few cases. Cross-sections typically moved under twofold, but at worst by over 10⁵ (in Ge). By the later, fuller set of those repeats, about one in nine distances between the minima, and one in seven Huang–Rhys factors, moved by 10% or more. Searching 26 crossings in all coordinates changed their barriers by about 20% of their mean, and lowered 5 by over 0.1 eV. In a small cell, VASP's HSE06 repeated 172 sums of the two relaxation energies to 0.3% of their mean in the wider gaps, and to 0.5% in the narrower. In one more it ended in another electronic state, and was 55% higher. A barrier that rests on an extended curve is rough. Searching 61 defects again, with three times the random moves, found a lower state at 7 of their 183 stable charges (4%).", "definitions": "Q is the mass-weighted distance along the straight line from the higher charge's minimum (x = 0) to the lower's (x = 1). A charge's relaxation energy is its energy at the other's structure above its own minimum. Its phonon energy is from the cell's curvature along Q about that minimum, and its Huang–Rhys factor counts the phonons in its relaxation. A barrier on the curves is the least classical energy at which the two states meet, with the carrier at its band's edge. Tunnelling or a crossing off the line can make a real activation energy far lower, and a repulsive centre's field adds to it. Marcus's is (released − λ)²/4λ, for the mean relaxation energy λ, where the two are within twofold. A capture is inverted if it releases more than the final charge's relaxation energy. Light's energies are vertical ones, between the level and that band's edge. They're given where they lie in the gap and both charges keep the carrier on the defect, and don't show that it glows. A width is at half height, for a Gaussian. It takes one vibration along the line for all those in the cell, and so is narrower than they would give wherever soft and stiff ones both take part. A cross-section is for direct capture by many phonons alone, into one final structure, and is the coefficient over √(3kT/m), with the density-of-states mass. It leaves out capture through excited or hydrogen-like states, other vibrations, Auger capture and light, so a real one can be far larger. The carrier is taken to be in its band, though many oxides trap holes by themselves. A host's atom between the sites, with an empty site beside it, has sometimes just swung aside by about 1 Å, with its bonds whole. A small v is a vacancy.", "notes_with_values_in_HSE06_unless_they_name_another_method": ["In this host HSE06 traps a hole with no defect, about 0.11 eV from its band's edge. So a defect binds one only by as much as its level is deeper than that.", "Some of these results are doubtful; see the notes after them."], "band_gap_eV": {"HSE06": 5.72, "DD-r²SCAN": 6.58, "HISS": 6.58, "r²SCAN": 4.59}, "level_above_valence_band_eV": {"HSE06": 0.21, "DD-r²SCAN": 0.69, "HISS": 0.71}, "distance_between_the_minima_u½Å": {"HSE06": 3.34, "DD-r²SCAN": 3.56, "HISS": 3.72}, "longest_move_of_an_atom_Å": {"HSE06": 0.16, "DD-r²SCAN": 0.17, "HISS": 0.17}, "part_of_each_relaxation_energy_from_ions_beyond_the_cell_eV": 0.28, "states": [{"charge": 2, "net_spin_μB": 3, "structure_in_HSE06": "One La lies 0.39 Å from a 7-fold site of Hf, with 8 O at 2.28 to 3.24 Å. One Si lies 0.46 Å from a 7-fold site of Hf, with 5 O at 1.66 to 1.85 Å. Those two atoms are 3.71 Å apart.", "relaxation_is_a_rough_one_from_an_extended_curve_in": "HSE06, DD-r²SCAN and HISS", "relaxation_energy_eV": {"HSE06": 0.97, "DD-r²SCAN": 1.2, "HISS": 1.32}, "phonon_energy_meV": {"HSE06": 24, "DD-r²SCAN": 25, "HISS": 26}, "Huang_Rhys_factor": {"HSE06": 32.0, "DD-r²SCAN": 40.0, "HISS": 44.0}}, {"charge": 1, "net_spin_μB": 2, "structure_in_HSE06": "One La lies 0.34 Å from a 7-fold site of Hf, with 7 O at 2.28 to 2.60 Å. One Si lies 0.46 Å from a 7-fold site of Hf, with 5 O at 1.67 to 1.83 Å. Those two atoms are 3.76 Å apart.", "relaxation_energy_eV": {"HSE06": 1.24, "DD-r²SCAN": 1.36, "HISS": 1.46}, "phonon_energy_meV": {"HSE06": 28, "DD-r²SCAN": 27, "HISS": 28}, "Huang_Rhys_factor": {"HSE06": 38.0, "DD-r²SCAN": 43.0, "HISS": 46.0}}], "electron_capture": {"reaction": "La_Hf–Si_Hf(+2) + e⁻ → La_Hf–Si_Hf(+1)", "centre": "attractive", "energy_released_eV": {"HSE06": 5.51, "DD-r²SCAN": 5.89, "HISS": 5.87}, "barrier_rests_on_an_extended_curve_in": "HSE06, DD-r²SCAN and HISS", "barrier_on_the_curves_eV": {"HSE06": "over 2.5", "DD-r²SCAN": "over 2.5", "HISS": "over 2.5"}, "Marcus's_barrier_eV": {"HSE06": "over 2.5", "DD-r²SCAN": "over 2.5", "HISS": "over 2.5"}, "emitted_light_eV": {"HSE06": 4.27, "DD-r²SCAN": 4.53, "HISS": 4.41}, "its_width_at_0_K_eV": {"HSE06": 0.53, "DD-r²SCAN": 0.54, "HISS": 0.55}, "doubts_on_the_cross_section": "In HSE06 the capture releases over three times its relaxation energy, where one vibration gives far too little, and other routes usually take over. An attractive centre often captures much faster through its hydrogen-like states.", "direct_multiphonon_cross_section_at_300_K_cm²": {"HSE06": "under 1e-24", "DD-r²SCAN": "under 1e-24", "HISS": "under 1e-24"}, "in_HSE06": {"coupling_eV_per_u½Å": 0.006, "coupling_taken_at": "La_Hf–Si_Hf(+2)", "Sommerfeld_factor_at_300_K": 21.0}}, "hole_capture": {"reaction": "La_Hf–Si_Hf(+1) + h⁺ → La_Hf–Si_Hf(+2)", "centre": "repulsive", "energy_released_eV": {"HSE06": 0.21, "DD-r²SCAN": 0.69, "HISS": 0.71}, "barrier_rests_on_an_extended_curve_in": "HSE06, DD-r²SCAN and HISS", "barrier_on_the_curves_eV": {"DD-r²SCAN": 0.06, "HISS": 0.08}, "Marcus's_barrier_eV": {"HSE06": 0.18, "DD-r²SCAN": 0.07, "HISS": 0.08}, "absorbed_light_that_frees_the_carrier_eV": {"HSE06": 1.45, "DD-r²SCAN": 2.05, "HISS": 2.17}, "direct_multiphonon_cross_section_at_300_K_cm²": {"HSE06": 4.1e-19, "DD-r²SCAN": 2.7e-17, "HISS": 1.3e-17}, "its_range_among_the_hybrids_in_decades": 1.8, "in_HSE06": {"coupling_eV_per_u½Å": 0.062, "coupling_taken_at": "La_Hf–Si_Hf(+2)", "Sommerfeld_factor_at_300_K": 0.0014, "coefficient_at_300_K_cm³_per_s": 2.7e-12, "cross_section_cm²": {"150 K": 2.1e-21, "450 K": 4.4e-18}, "its_activation_energy_near_300_K_eV": 0.17}}, "agreement_between_methods": {"the_level_lies": {"in the gap's lower half": "HSE06, DD-r²SCAN and HISS"}, "the_lower_barrier_on_the_curves_is": {"the hole's": "HSE06, DD-r²SCAN and HISS"}, "the_electron's_capture_is": {"inverted": "HSE06, DD-r²SCAN and HISS"}, "the_hole's_capture_is": {"not inverted": "HSE06, DD-r²SCAN and HISS"}, "range_of_λ_among_the_hybrids_as_percent_of_its_mean": 23}, "atoms_in_HSE06": {"orbital_that_takes_the_carrier": "By Löwdin's projections at x = 0.5 and one k-point, which can make like atoms differ, it has 53% on O16 (mostly p), 8% on O17 (mostly p), 7% on O14 (mostly p) and 6% on O15 (mostly p), and 18% on the half of the atoms that is furthest from the defect.", "bonds_and_near_distances_that_change_most_Å_from_+2_to_+1": ["Hf1–O16 2.229 → 2.083", "O16–Hf3 2.239 → 2.118", "Hf2–O16 2.153 → 2.057", "Hf1–O12 2.037 → 2.132", "O13–Hf2 2.176 → 2.260", "O9–Hf2 2.081 → 2.163"], "columns": "atom | place at x = 0, in Å from the defect's middle | move to x = 1, in Å | moments at x = 0 and 1, in μB | Bader charges likewise", "about_those_places": "The cell is periodic, and some of these atoms lie nearer to each other, or to the defect's middle, by their images in the next cell than by these places."}, "curves_in_HSE06": {"columns": "x | Q in u½Å | the cell's energy in eV above its own minimum, of La_Hf–Si_Hf(+2) | of La_Hf–Si_Hf(+1). Brackets mark a point that the curve leaves out, as one charge's electrons are changing their state there or before it, and a dash one that wasn't obtained.", "points": ["-1.76 | -5.86 | 2.601 | –", "-1.30 | -4.33 | 1.402 | –", "-0.86 | -2.87 | 0.607 | –", "-0.45 | -1.49 | 0.160 | (1.334)", "0.00 | 0.00 | 0.000 | 0.956", "0.25 | 0.83 | 0.045 | 0.546", "0.50 | 1.67 | 0.164 | 0.246", "0.75 | 2.50 | (0.293) | 0.062", "1.00 | 3.34 | (0.345) | 0.000", "1.38 | 4.59 | (0.504) | 0.146", "1.76 | 5.86 | (0.948) | 0.609", "2.14 | 7.14 | (1.723) | 1.410", "2.53 | 8.44 | (2.895) | 2.612"]}, "host_crystal": {"primitive_cell_Å": ["5.1136 0.0000 -0.0068", "0.0000 5.1816 0.0000", "-0.8647 0.0000 5.2237"], "supercell_matrix": [[-1, 2, -1], [1, 2, 1], [2, -1, -1]], "nearest_image_Å": 12.4, "means_over_directions_in_r²SCAN": {"optical_permittivity": 4.55, "static_permittivity": 17.6, "mean_longitudinal_optical_phonon_meV": 83}, "masses_of_one_band_and_valley_in_HSE06": {"electron": {"density_of_states": 1.6, "harmonic_mean": 1.3}, "hole": {"density_of_states": 3.1, "harmonic_mean": 2.7}}}, "notes_on_the_results": {"notes_with_values_in_HSE06_unless_they_name_another_method": ["This La_Hf–Si_Hf(+2) lies 0.16 eV above the lowest that was found at that charge, and so is metastable. The level between the two charges' lowest states is at 0.37 eV from the valence band's edge.", "The search for starts, in HSE06 or r²SCAN, met a state well under its own lowest La_Hf–Si_Hf(+2), at this charge or another, in which the host had rearranged further or another defect had formed. That state wasn't taken as a start.", "La_Hf–Si_Hf(+1) is never the lowest charge (a negative U), by at least 0.01 eV: +2 and 0 are equal at 0.36 eV from the valence band's edge.", "The search for starts, in HSE06 or r²SCAN, met a state well under its own lowest La_Hf–Si_Hf(+1), at this charge or another, in which the host had rearranged further or another defect had formed. That state wasn't taken as a start.", "In r²SCAN a carrier spread over the cell on relaxing, so there are no values.", "With no defect, this host traps two holes in HSE06 as an O–O bond, and this level is little deeper than that, if at all. "]}, "run_times": ["HSE06 relaxation and search for lower electronic states in our DFT code, 4 runs (144 atoms): 43 to 75 s each on one H100.", "HSE06 in our DFT code: both charges' relaxations, the points of both curves, and the searches for lower electronic states (144 atoms): 312 s on one H100.", "HSE06 relaxation of the perfect supercell, and band edges in the primitive cell, in our DFT code (144 atoms): 19 s on one H200.", "HSE06 electron–phonon couplings with the band edges in our DFT code (144 atoms): 119 s on one H100.", "DD-r²SCAN in our DFT code: both charges' relaxations, the points of both curves, and the searches for lower electronic states (144 atoms): 431 s on one H100.", "DD-r²SCAN relaxation of the perfect supercell, and band edges in the primitive cell, in our DFT code (144 atoms): 17 s on one H200.", "HISS in our DFT code: both charges' relaxations, the points of both curves, and the searches for lower electronic states (144 atoms): 449 s on one H100.", "HISS relaxation of the perfect supercell, and band edges in the primitive cell, in our DFT code (144 atoms): 49 s on one H200.", "r²SCAN in our DFT code: both charges' relaxations, the points of both curves, and the searches for lower electronic states (144 atoms): 1,794 s on 32 vCPUs (Intel Xeon 6975P-C).", "r²SCAN relaxation of the perfect supercell, and band edges in the primitive cell, in our DFT code (144 atoms): 20 s on 32 vCPUs (AMD EPYC)."]}